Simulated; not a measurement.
{"property": "core-level binding energies and their shifts (XPS)", "surface": "fluorinated monoclinic HfO₂(-111), with 18.3 F per nm²", "species": "SiMe3(OMe) (methoxytrimethylsilane), adsorbed whole. Its O is bonded to 1 Hf of the surface. Within the slab 2 Hf–O and 3 Hf–F bonds opened and 2 Hf–F bonds formed.", "structure_from": "r²SCAN+rVV10 in our DFT code relaxed it, after a search with a learned potential. It's the lowest structure found in which the adsorbate stays whole, and its reactions, which may lead lower, weren't searched for. In that functional it lies at -1.20 eV from the clean slab and the free adsorbate.", "series": ["Core levels after adsorption of trimethylsilyl compounds, Me3SiX, on fluorinated monoclinic HfO₂(-111), with 18.3 F per nm², changing the group X", "Core levels after adsorption of SiMe3(OMe) on monoclinic HfO₂(-111), changing how the surface is ended"], "slab": "The slab was cut from the bulk crystal, with 3 trilayers, of which the lowest is held. Some of the top layer's O were each exchanged for two F, at places that were sought with the learned potential PET-MAD and ranked in r²SCAN+rVV10. That layer is an oxyfluoride, with about a quarter of the F below the surface. Its back has the same ending, which is held too. Here its cell has 48 F, 36 Hf, 49 O, Si, 4 C and 12 H in all, on 1.31 nm², which makes 0.76 of the added species per nm². The clean face is metastable, as a rearranged form of a slab of 132 atoms lies about 2.0 eV lower in r²SCAN+rVV10.", "definition": "A binding energy is the energy that takes one electron out of that atom's core shell, with the other electrons relaxed and the nuclei held, as in the main line of an X-ray photoelectron spectrum (XPS). It counts from the clean face's vacuum level, with the substrate's own lines held where they are on the clean face, as spectra are aligned in practice. A measured spectrum counts from the sample's Fermi level, and so lies several eV lower, so it's the distances between the lines here, the substrate's included, that compare with one. A shift is this line less the other, so that a positive one is a higher binding energy. Its initial-state part is the change in the depth of the shell's Kohn–Sham level without a hole, and its final-state part is the rest, which is negative where the hole is better screened. Satellites, multiplets and vibrations are left out.", "method": "Plane-wave PAW DFT in VASP 6.6.1, in r²SCAN, HSE06 and PBEsol, all on that one structure, with a cutoff of 450 eV, real-space projectors, Gaussian smearing of 0.05 eV, the Γ point, and the Coulomb kernel cut off across the vacuum. The PAW files are F, Hf_sv_GW, O, Si_GW, C and H. Each energy is the difference of two self-consistent total energies, with and without the hole (ΔSCF). The hole is spherical and has no spin, and the rest of the core is frozen. The runs have no spin. The electron leaves the slab. Our own classical correction turns the thin slab, with a hole in every cell, into a thick solid with one hole. It treats the hole as a charge in a layered dielectric (after Komsa and Pasquarello, Phys. Rev. Lett. 110, 095505, 2013), whose permittivity is the slab's own answer to a field in r²SCAN. With a hole the bands' fillings are held, with few or no empty bands, so VASP's warnings of too few bands and of their order are expected. The energy is minimised until a step gains under 3 meV, or for at most 16 steps (twice, if those still gain over 30), in PBEsol from the ground state's orbitals, and then in each other functional from the last one's. That aims at the state which grows out of the ground state, though where the hole pulls an empty level down, electrons can drift into it. Charges are Bader's, from critic2, and count the hole's own. They're only a rough guide to a shift, since a hole makes its atom's basin swell, and the border between two atoms of one element moves easily. So a species' gain of Bader electrons overstates what the hole draws from the slab, most of all where its atom is bonded to the surface. A bond here is a distance within about 0.4 Å of the sum of two covalent radii.", "scale": "The calculation gives only differences, so each functional is made to match one measured line of each element, which no shift depends on: Si 2p3/2 at 107.1 eV in SiH4 gas (our estimate from the 107.3 eV that Ozaki et al., 2016 give for Si 2p, which we take for the doublet's centre); O 1s at 539.9 eV in H2O gas (as given by Ozaki et al., 2016); C 1s at 290.84 eV in CH4 gas (as given by Wang and Chong, 2025); Hf 4f7/2 at 14.2 eV from the Fermi level in hafnium (as given by the X-Ray Data Booklet), with HSE06 made to match r²SCAN on HfCl4 gas instead; F 1s at 694.31 eV in HF gas (as given by Beach, 1985). ", "known_errors": "Our lab check was on OH, water and small molecules on oxides, half of them on TiO₂. r²SCAN missed 14 measured shifts between two lines of one element in one sample by 0.30 eV on average, or 11% of their mean size (HSE06 by 0.31 eV and PBEsol by 0.29 eV), and by 1.1 at most, and had the right sign in 14 of the 14 of 0.2 eV or more. It missed 4 distances between lines of unlike elements by 0.34 eV on average, or 0.16% (HSE06 by 0.26 eV and PBEsol by 0.53 eV), and by 0.5 at most. That met our own marks. It had no case like this one, with such a species on this sort of substrate, so these values' errors may be larger. A transition metal's own line in a compound is less sure: r²SCAN missed 6 measured shifts of Ti, Cr, Fe and Co between gases by 0.45 eV on average, or 18% (HSE06 by 0.30 eV). The scale of Hf is set in a metallic crystal, and carries over to other materials less well. On such scales r²SCAN's binding energies of gases were off from measurements by -0.1 to +0.1 eV for Sn, -1.2 to -0.3 eV for Ti, -1.1 to -0.3 eV for Cr, +0.3 to +0.4 eV for Fe and +0.2 to +0.9 eV for Co (at most 0.3%), and no other element was tested. A distance between such a line and another element's has that error too, and shifts between like compounds should be surer. On the molecules by which we chose the PAW files, r²SCAN's shifts differed on average from those of all-electron PySCF, whose whole core relaxes, by 0.18 eV for Si (7%; 6 molecules; 0.11 eV in the final-state part alone), 0.03 eV for O (2%; 8 molecules; 0.05 eV in the final-state part alone), 0.05 eV for C (1%; 10 molecules; 0.03 eV in the final-state part alone), 0.04 eV for Hf (2%; 3 molecules; 0.25 eV in the final-state part alone) and 0.03 eV for F (3%; 8 molecules; 0.01 eV in the final-state part alone). In tests on a few insulators and semiconductors, a line moved by 0.03 eV on average and 0.16 at most with the holes twice as far apart, at the same coverage (21 holes, in PBEsol); by 0.03 eV on average and 0.10 at most with a thicker slab (9 holes, in PBEsol); by 0.01 eV on average and 0.08 at most with a finer k-mesh (15 holes, in PBEsol); by 0.03 eV on average and 0.13 at most with a cutoff of 600 eV and exact projectors (9 holes, in r²SCAN). Between our thin slabs of one compound, the distance of the substrate's own lines from each other varies by up to about 0.4 eV (0.7 in SrTiO₃). No shift of a surface species from a free molecule was checked against measurements, and such a one also has the error of the face's vacuum level. The lines are for this coverage, and include the field of the species in the other cells. In three PBEsol tests outside metals, a quarter of the coverage moved a line by 0.14 to 0.37 eV, or 14 to 27% of the species' change to the vacuum level. A line also depends on its structure: bonds 0.02 Å shorter moved one molecule's Hf 4f by 0.22 eV.", "not_calculated": "The lines of 2 further sorts of atom in or beside the species.", "substrate": {"about": "Its own lines are of a hole on one atom near the clean slab's middle, which is only 5 Å under its outermost atoms, moved by their initial-state shifts to the mean of that element's atoms there.", "binding_energy_eV": {"Hf 4f7/2": {"r²SCAN": 23.8, "HSE06": 23.9, "PBEsol": 23.3}, "O 1s": {"r²SCAN": 537.84, "HSE06": 537.95, "PBEsol": 537.83}}, "standard_deviation_of_those_atoms'_levels_in_r²SCAN_eV": {"Hf": 0.08, "O": 0.21}, "electronic_permittivity_in_the_slab's_middle_in_r²SCAN": 4.3, "change_of_the_vacuum_level_from_the_clean_face's_in_r²SCAN_eV": -1.73}, "lines": [{"line": "Si 2p3/2", "atom": "Si1", "which_is": "Si in SiMe3(OMe), bonded to O and 3 C", "atoms_like_it_with_itself": 1, "bond_lengths_ang": {"O": [1.78], "C": [1.84, 1.85, 1.86]}, "height_over_the_clean_face's_outermost_heavy_atom_ang": 2.4, "binding_energy_eV": {"r²SCAN": 108.13, "HSE06": 108.22, "PBEsol": 108.02}, "shifts": [{"from": "free SiMe3(OMe)'s Si bonded to O and 3 C", "eV": {"r²SCAN": 1.81, "HSE06": 1.88, "PBEsol": 1.71}, "initial-state_part_in_r²SCAN_eV": 2.71, "final-state_part_in_r²SCAN_eV": -0.9}], "in_r²SCAN": {"bader_charge_without_and_with_the_hole_e": [2.86, 2.02], "species'_gain_of_bader_electrons_with_the_hole": 0.1, "correction_for_the_hole's_images_already_included_eV": 3.03}}, {"line": "O 1s", "atom": "O2", "which_is": "O in SiMe3(OMe), bonded to C and Si, and to Hf of the surface", "atoms_like_it_with_itself": 1, "bond_lengths_ang": {"C": [1.47], "Si": [1.78], "surface Hf": [2.15]}, "height_over_the_clean_face's_outermost_heavy_atom_ang": 1.1, "binding_energy_eV": {"r²SCAN": 540.15, "HSE06": 540.19, "PBEsol": 540.12}, "shifts": [{"from": "the substrate's own line", "eV": {"r²SCAN": 2.31, "HSE06": 2.24, "PBEsol": 2.28}, "initial-state_part_in_r²SCAN_eV": 1.39, "final-state_part_in_r²SCAN_eV": 0.92}, {"from": "free SiMe3(OMe)'s O bonded to C and Si", "eV": {"r²SCAN": 2.57, "HSE06": 2.64, "PBEsol": 2.44}, "initial-state_part_in_r²SCAN_eV": 4.09, "final-state_part_in_r²SCAN_eV": -1.52}], "in_r²SCAN": {"bader_charge_without_and_with_the_hole_e": [-1.32, -0.78], "species'_gain_of_bader_electrons_with_the_hole": 0.17, "correction_for_the_hole's_images_already_included_eV": 2.87}}, {"line": "C 1s", "atom": "C3", "which_is": "C in SiMe3(OMe), bonded to 3 H and O", "atoms_like_it_with_itself": 1, "bond_lengths_ang": {"H": [1.08, 1.09, 1.09], "O": [1.47]}, "height_over_the_clean_face's_outermost_heavy_atom_ang": 1.5, "binding_energy_eV": {"r²SCAN": 293.46, "HSE06": 293.55, "PBEsol": 293.29}, "shifts": [{"from": "free SiMe3(OMe)'s C bonded to 3 H and O", "eV": {"r²SCAN": 1.33, "HSE06": 1.41, "PBEsol": 1.22}, "initial-state_part_in_r²SCAN_eV": 2.41, "final-state_part_in_r²SCAN_eV": -1.08}], "in_r²SCAN": {"bader_charge_without_and_with_the_hole_e": [0.36, -0.61], "species'_gain_of_bader_electrons_with_the_hole": 0.11, "correction_for_the_hole's_images_already_included_eV": 2.9}}, {"line": "C 1s", "atom": "C4", "which_is": "C in SiMe3(OMe), bonded to 3 H and Si", "atoms_like_it_with_itself": 3, "bond_lengths_ang": {"H": [1.09, 1.09, 1.09], "Si": [1.85]}, "height_over_the_clean_face's_outermost_heavy_atom_ang": 2.2, "binding_energy_eV": {"r²SCAN": 290.85, "HSE06": 290.92, "PBEsol": 290.82}, "shifts": [{"from": "free SiMe3(OMe)'s C bonded to 3 H and Si", "eV": {"r²SCAN": 1.04, "HSE06": 1.09, "PBEsol": 0.96}, "initial-state_part_in_r²SCAN_eV": 1.92, "final-state_part_in_r²SCAN_eV": -0.88}], "in_r²SCAN": {"bader_charge_without_and_with_the_hole_e": [-0.79, -1.4], "species'_gain_of_bader_electrons_with_the_hole": 0.06, "range_of_the_like_atoms'_initial-state_shifts_from_this_one_eV": [-0.13, 0.32], "correction_for_the_hole's_images_already_included_eV": 3.0}}, {"line": "Hf 4f7/2", "atom": "Hf5", "which_is": "surface Hf bonded to 5 F and 2 O, and to O of the species", "atoms_like_it_with_itself": 1, "bond_lengths_ang": {"F": [1.97, 2.04, 2.18, 2.19, 2.24], "O": [2.21, 2.47], "species O": [2.15]}, "height_over_the_clean_face's_outermost_heavy_atom_ang": -1.0, "doubt": "Its energy was slow to settle, probably as electrons drifted into a level that the hole pulls down. So every functional's value may include some or all of that transfer, and a measured line may be split, or lie higher. ", "binding_energy_eV": {"r²SCAN": 25.83, "HSE06": 26.0, "PBEsol": 25.21}, "shifts": [{"from": "the substrate's own line", "eV": {"r²SCAN": 2.02, "HSE06": 2.11, "PBEsol": 1.91}, "initial-state_part_in_r²SCAN_eV": 1.67, "final-state_part_in_r²SCAN_eV": 0.35}], "in_r²SCAN": {"bader_charge_without_and_with_the_hole_e": [2.8, 2.96], "correction_for_the_hole's_images_already_included_eV": 2.59}}, {"line": "O 1s", "atom": "O6", "which_is": "surface O bonded to 3 Hf", "atoms_like_it_with_itself": 2, "bond_lengths_ang": {"Hf": [2.05, 2.07, 2.12]}, "height_over_the_clean_face's_outermost_heavy_atom_ang": -3.3, "binding_energy_eV": {"r²SCAN": 537.41, "HSE06": 537.52, "PBEsol": 537.4}, "shifts": [{"from": "the substrate's own line", "eV": {"r²SCAN": -0.42, "HSE06": -0.42, "PBEsol": -0.43}, "initial-state_part_in_r²SCAN_eV": -0.46, "final-state_part_in_r²SCAN_eV": 0.04}], "in_r²SCAN": {"bader_charge_without_and_with_the_hole_e": [-1.28, -0.78], "range_of_the_like_atoms'_initial-state_shifts_from_this_one_eV": [0.0, 0.15], "correction_for_the_hole's_images_already_included_eV": 2.34}}, {"line": "F 1s", "atom": "F7", "which_is": "surface F bonded to 2 Hf", "atoms_like_it_with_itself": 2, "bond_lengths_ang": {"Hf": [1.97, 2.45]}, "height_over_the_clean_face's_outermost_heavy_atom_ang": -0.3, "binding_energy_eV": {"r²SCAN": 692.41, "HSE06": 692.41, "PBEsol": 692.26}, "in_r²SCAN": {"bader_charge_without_and_with_the_hole_e": [-0.72, -0.01], "range_of_the_like_atoms'_initial-state_shifts_from_this_one_eV": [0.0, 0.12], "correction_for_the_hole's_images_already_included_eV": 2.63}}, {"line": "F 1s", "atom": "F8", "which_is": "surface F bonded to 2 Hf", "atoms_like_it_with_itself": 1, "bond_lengths_ang": {"Hf": [2.05, 2.08]}, "height_over_the_clean_face's_outermost_heavy_atom_ang": -3.1, "binding_energy_eV": {"r²SCAN": 693.39, "HSE06": 693.44, "PBEsol": 693.14}, "in_r²SCAN": {"bader_charge_without_and_with_the_hole_e": [-0.76, -0.03], "correction_for_the_hole's_images_already_included_eV": 2.35}}, {"line": "Hf 4f7/2", "atom": "Hf9", "which_is": "surface Hf bonded to 5 F and 3 O", "atoms_like_it_with_itself": 1, "bond_lengths_ang": {"F": [1.93, 2.07, 2.21, 2.39, 2.45], "O": [1.98, 2.08, 2.19]}, "height_over_the_clean_face's_outermost_heavy_atom_ang": -2.0, "binding_energy_eV": {"r²SCAN": 24.58, "HSE06": 24.71, "PBEsol": 24.03}, "shifts": [{"from": "the substrate's own line", "eV": {"r²SCAN": 0.78, "HSE06": 0.81, "PBEsol": 0.73}, "initial-state_part_in_r²SCAN_eV": 0.45, "final-state_part_in_r²SCAN_eV": 0.33}], "in_r²SCAN": {"bader_charge_without_and_with_the_hole_e": [2.71, 2.9], "correction_for_the_hole's_images_already_included_eV": 2.42}}], "agreement_of_the_functionals": {"shifts_whose_sign_they_agree_on": 8, "shifts_whose_sign_they_disagree_on": 0, "their_mean_span": "0.13 eV, or 8% of the shifts' mean size"}, "clean_face's_top_atoms'_binding_energies_in_r²SCAN_eV": ["F bonded to Hf, 0.0 Å deep: 690.96", "Hf bonded to 5 F and 3 O, 1.8 Å deep: 24.59", "O bonded to 3 Hf, 1.9 Å deep: 538.40", "F bonded to 2 Hf, 0.9 Å deep: 692.22", "F bonded to 3 Hf, 1.4 Å deep: 693.89", "Hf bonded to 5 F and 4 O, 2.1 Å deep: 25.17", "Hf bonded to 3 O and 4 F, 2.2 Å deep: 24.73", "Hf bonded to 3 F and 4 O, 2.7 Å deep: 24.60"], "structure": {"about": "In Å, with z along the outward normal. The atoms with lines are numbered, and the rest of the species and the slab's nearest atoms follow.", "cell_ang": [[11.87, 0.0, 0.0], [-4.945, 11.033, 0.0], [0.0, 0.0, 26.0]], "atoms": ["Si1 0.00 0.00 0.00", "O2 -0.53 1.09 -1.31", "C3 -0.64 2.48 -0.85", "C4 -0.79 -1.67 -0.17", "Hf5 -0.73 0.62 -3.41", "O6 1.05 2.99 -5.69", "F7 0.17 -0.98 -2.66", "F8 -1.71 2.97 -5.43", "Hf9 1.87 -1.25 -4.39", "H -0.17 -2.38 -0.72", "H -1.76 -1.61 -0.67", "H -0.97 -2.07 0.83", "C 1.84 0.04 -0.05", "H 2.24 -0.42 0.86", "H 2.24 -0.51 -0.90", "H 2.22 1.07 -0.10", "C -0.65 0.76 1.57", "H -0.39 0.06 2.38", "H -1.74 0.86 1.58", "H -0.21 1.72 1.83", "H -1.44 2.53 -0.11", "H -0.88 3.12 -1.69", "H 0.32 2.77 -0.42", "F 2.85 -1.51 -2.75", "O 1.37 0.65 -4.11", "F -0.08 2.54 -3.58", "Hf -3.54 2.39 -4.70", "Hf 2.35 2.38 -4.23", "Hf -0.28 4.45 -5.12", "F 0.87 -2.99 -3.91", "O 1.99 -1.71 -6.42", "Hf 0.46 2.52 -7.68", "F -2.33 0.48 -4.88", "O -0.18 -1.05 -5.14", "F -2.54 -0.40 -2.72", "F 4.00 -0.87 -4.84", "F -2.40 2.06 -3.05", "F 3.16 -3.25 -4.63", "O -0.06 4.61 -7.23", "F 1.39 4.55 -3.75", "O -3.66 1.85 -6.60", "O -1.98 5.47 -5.86", "F -1.39 4.96 -3.49", "O 2.43 3.14 -8.00", "O -0.79 0.97 -7.04", "F 2.32 2.65 -2.33", "O 3.54 1.57 -5.81"]}, "run_times": ["the ground state of a slab in VASP, in PBEsol and then r²SCAN and then HSE06, with its answer to a field (150 atoms): 4,013 s on 16 vCPUs (AMD EPYC).", "a core hole of a slab in VASP, in PBEsol and then r²SCAN and then HSE06, 9 runs (150 atoms): 2,956 to 6,817 s each on 16 vCPUs (AMD EPYC, Intel Xeon)."]}